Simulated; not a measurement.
{"material": "BeCu on F-terminated diamond(001)", "family": "contacts to diamond", "design": {"semiconductor": "diamond", "face": "(001)", "contact": "BeCu", "termination": "F"}, "name": "BeCu on F-terminated diamond(001)", "semiconductor": "diamond", "semiconductor_face": "(001)", "contact": "BeCu", "contact_structure": "relaxed from COD 9008807", "contact_space_group": "Pm-3m", "spin": "none, so any magnetic order is left out", "terminating_element": "F", "segregated_element": null, "method": "Periodic cells of alternating semiconductor and contact, each with two interfaces and its own orientation of the contact, which takes the strain. The learned potential PET-MAD chose each cell's endings and arrangement. Our DFT code then relaxed all but the semiconductor's middle in r²SCAN (PAW, 480 eV). A barrier joins r²SCAN's Fermi level to the bulk's HSE06 band edges through the electrostatic potential in that middle, with spin–orbit coupling in the valence edge. It and the interface energy are means of the cell's two interfaces. The interface energy is against the bulk semiconductor and the strained contact, whose strain energy is the learned potential's, at the chemical potentials given, which are in the middle of any range that is left free, and against the pure element for any added atoms. That with no reservoir has each cell at the potentials that favour it least, of those that the two crystals allow. A relaxation has settled once its forces are under 0.12 eV/Å and the next step promises under 0.03 eV, or once they are under 0.35 eV/Å and two steps have gained under 0.03 eV.", "check_against_measurements": {"summary": "This method failed its comparison with measurements on such contacts. Against published hole barriers of 38 contacts on bare or terminated diamond, it was 0.62 eV off (root mean square), and 0.31 eV too high on average. The difference between two contacts or terminations was 0.66 eV off, which ties with the 0.67 eV of predicting none. Compounds and interface energies are unchecked. That comparison came before terminated faces were made to keep their order, and a rerun of most of those cases was no better. The calculated gap is 5.30 eV, against a measured 5.47 (as quoted by Baumann and Nemanich, Journal of Applied Physics 83, 2072, 1998). So these values are this method's, and aren't known to be a real contact's.", "properties": {}}, "notes": ["the interface energy includes the added atoms' binding, against their own gas or crystal, so it can be negative", "every interface is clean and at 0 K; the search lets the outer 3 to 4 Å of each crystal mix, which for a reactive metal can take up most or all of the contact, as that may be only 11 Å thick", "the search is short and can miss the lowest arrangement, and the barriers have no image lowering or band bending", "the k-mesh is shifted to leave out the zone's centre, so states at a band's very edge aren't sampled; a negative barrier means that the Fermi level lies in the band, and its size is rough", "VASP supplied the band edges' small steps from the k-mesh to the true extrema, and the spin–orbit shift", "each face has one terminating atom for each of its outer atoms, and the search favoured arrangements that keep that layer on it under the contact"], "electron_barrier_eV": 1.72, "hole_barrier_eV": 3.58, "hse06_band_gap_eV": 5.3, "interface_energy_J_per_m2": -2.39, "interface_energy_with_no_reservoir_J_per_m2": -2.31, "values_are": "means over the cells", "cells_without_a_result": 0, "barrier_standard_error_eV": 0.44, "barrier_standard_error_is": "from these cells' scatter", "chemical_potentials_against_the_elements_eV": {"C": 0.0, "Be": -0.11, "Cu": -0.11}, "cells": [{"contact_face": "(100)", "contact_strains_percent": [-5.8, -5.8], "area_angstrom2": 25.4, "formula": "C84Be16Cu20F8", "electron_barrier_eV": 1.28, "hole_barrier_eV": 4.01, "interface_energy_J_per_m2": -2.46, "k_mesh": [6, 6, 1], "largest_force_eV_per_angstrom": 0.287, "relaxation_settled": true, "thickest_mixed_layer_angstrom": 0.0, "contact_atoms": 36, "contact_atoms_over_3.6_angstrom_from_the_semiconductors": 36, "structure_from_the_learned_potential": {"lattice_angstrom": [[5.035, 0.0, 0.0], [0.0, 5.035, 0.0], [-0.021, -0.007, 37.151]], "species": ["Cu", "Cu", "Cu", "Cu", "Be", "Be", "Be", "Be", "Cu", "Cu", "Cu", "Cu", "F", "F", "F", "F", "C", "C", "C", "C", "C", "C", "C", "C", "C", "C", "C", "C", "C", "C", "C", "C", "C", "C", "C", "C", "C", "C", "C", "C", "C", "C", "C", "C", "C", "C", "C", "C", "C", "C", "C", "C", "C", "C", "C", "C", "C", "C", "C", "C", "C", "C", "C", "C", "C", "C", "C", "C", "C", "C", "C", "C", "C", "C", "C", "C", "C", "C", "C", "C", "C", "C", "C", "C", "C", "C", "C", "C", "C", "C", "C", "C", "C", "C", "C", "C", "C", "C", "C", "C", "F", "F", "F", "F", "Cu", "Cu", "Cu", "Cu", "Be", "Be", "Be", "Be", "Cu", "Cu", "Cu", "Cu", "Be", "Be", "Be", "Be", "Cu", "Cu", "Cu", "Cu", "Be", "Be", "Be", "Be"], "cartesian_positions_angstrom": [[3.78, 1.279, -15.64], [1.263, 3.797, -15.64], [3.78, 3.797, -15.64], [1.263, 1.279, -15.64], [5.038, 2.537, -14.103], [5.038, 5.055, -14.103], [2.521, 2.537, -14.1], [2.521, 5.055, -14.1], [3.782, 3.797, -12.678], [1.261, 1.279, -12.679], [3.782, 1.279, -12.678], [1.261, 3.797, -12.679], [3.762, 3.782, -10.092], [1.285, 3.775, -10.091], [1.275, 1.254, -10.098], [3.763, 1.25, -10.097], [4.234, 3.771, -8.806], [0.812, 3.778, -8.809], [0.808, 1.256, -8.81], [4.23, 1.258, -8.812], [3.857, 5.034, -8.02], [1.183, 0.001, -8.017], [3.858, 2.514, -8.014], [1.181, 2.516, -8.018], [2.52, 5.031, -7.207], [2.519, 2.512, -7.207], [5.038, 2.518, -7.03], [5.037, -0.002, -7.034], [2.516, 1.254, -6.279], [2.518, 3.773, -6.281], [5.034, 3.776, -6.172], [0.002, 1.258, -6.174], [1.275, 1.257, -5.338], [3.762, 1.258, -5.34], [1.274, 3.77, -5.336], [3.761, 3.775, -5.337], [1.27, -0.003, -4.45], [3.764, 2.516, -4.45], [3.764, -0.001, -4.451], [1.272, 2.512, -4.448], [2.518, 2.518, -3.561], [2.518, 0.0, -3.561], [0.0, 2.518, -3.561], [0.0, 0.0, -3.561], [2.518, 3.777, -2.67], [2.518, 1.259, -2.67], [0.0, 3.777, -2.67], [0.0, 1.259, -2.67], [3.777, 1.259, -1.78], [3.777, 3.777, -1.78], [1.259, 1.259, -1.78], [1.259, 3.777, -1.78], [3.777, 2.518, -0.89], [3.777, 5.036, -0.89], [1.259, 2.518, -0.89], [1.259, 5.036, -0.89], [0.0, 0.0, 0.0], [0.0, 2.518, 0.0], [2.518, 0.0, 0.0], [2.518, 2.518, 0.0], [0.0, 1.259, 0.89], [0.0, 3.777, 0.89], [2.518, 1.259, 0.89], [2.518, 3.777, 0.89], [1.259, 3.777, 1.78], [1.259, 1.259, 1.78], [3.777, 3.777, 1.78], [3.777, 1.259, 1.78], [1.259, 0.0, 2.67], [1.259, 2.518, 2.67], [3.777, 0.0, 2.67], [3.777, 2.518, 2.67], [2.518, 2.518, 3.561], [2.518, 0.0, 3.561], [5.036, 2.518, 3.561], [5.036, 0.0, 3.561], [2.514, 1.247, 4.445], [2.515, 3.792, 4.449], [5.037, 1.245, 4.445], [5.03, 3.786, 4.447], [1.254, 3.788, 5.339], [1.258, 1.246, 5.332], [3.774, 3.791, 5.339], [3.775, 1.249, 5.334], [1.258, 2.514, 6.173], [3.78, 2.521, 6.174], [1.257, 0.004, 6.272], [3.777, 0.001, 6.274], [2.519, 2.516, 7.028], [0.002, 2.516, 7.032], [2.517, 5.035, 7.2], [5.035, 0.002, 7.204], [2.523, 1.335, 8.017], [0.001, 3.698, 8.016], [0.001, 1.338, 8.018], [2.517, 3.699, 8.011], [1.264, 1.717, 8.812], [3.773, 3.325, 8.808], [1.263, 3.326, 8.808], [3.781, 1.716, 8.811], [1.247, 1.242, 10.091], [3.766, 1.249, 10.094], [1.273, 3.783, 10.092], [3.79, 3.802, 10.086], [1.241, 1.274, 12.68], [1.242, 3.789, 12.68], [3.759, 1.274, 12.68], [3.759, 3.789, 12.68], [5.018, 0.012, 14.096], [2.5, 0.012, 14.096], [5.018, 2.53, 14.098], [2.5, 2.53, 14.098], [3.76, 1.272, 15.634], [1.243, 1.272, 15.634], [3.76, 3.791, 15.634], [1.243, 3.791, 15.634], [2.501, 0.013, 17.107], [2.501, 2.531, 17.106], [5.019, 0.013, 17.107], [5.019, 2.531, 17.106], [1.242, 3.79, 18.573], [1.242, 1.272, 18.572], [3.76, 3.79, 18.573], [3.76, 1.272, 18.573], [2.501, 0.012, 20.036], [2.501, 2.53, 20.037], [5.019, 0.012, 20.037], [5.019, 2.53, 20.038]]}, "structure_relaxed_in_r2scan": {"lattice_angstrom": [[5.035, 0.0, 0.0], [0.0, 5.035, 0.0], [-0.024, -0.021, 38.106]], "species": ["Cu", "Cu", "Cu", "Cu", "Be", "Be", "Be", "Be", "Cu", "Cu", "Cu", "Cu", "F", "F", "F", "F", "C", "C", "C", "C", "C", "C", "C", "C", "C", "C", "C", "C", "C", "C", "C", "C", "C", "C", "C", "C", "C", "C", "C", "C", "C", "C", "C", "C", "C", "C", "C", "C", "C", "C", "C", "C", "C", "C", "C", "C", "C", "C", "C", "C", "C", "C", "C", "C", "C", "C", "C", "C", "C", "C", "C", "C", "C", "C", "C", "C", "C", "C", "C", "C", "C", "C", "C", "C", "C", "C", "C", "C", "C", "C", "C", "C", "C", "C", "C", "C", "C", "C", "C", "C", "F", "F", "F", "F", "Cu", "Cu", "Cu", "Cu", "Be", "Be", "Be", "Be", "Cu", "Cu", "Cu", "Cu", "Be", "Be", "Be", "Be", "Cu", "Cu", "Cu", "Cu", "Be", "Be", "Be", "Be"], "cartesian_positions_angstrom": [[3.782, 1.289, -16.217], [1.265, 3.806, -16.217], [3.782, 3.806, -16.217], [1.265, 1.289, -16.217], [5.042, 2.548, -14.693], [5.042, 5.065, -14.693], [2.524, 2.548, -14.693], [2.524, 5.065, -14.693], [3.782, 3.806, -13.288], [1.265, 1.289, -13.288], [3.782, 1.289, -13.289], [1.265, 3.806, -13.288], [3.775, 3.781, -10.091], [1.265, 3.776, -10.098], [1.252, 1.258, -10.094], [3.779, 1.261, -10.099], [4.228, 3.779, -8.82], [0.812, 3.778, -8.826], [0.808, 1.258, -8.82], [4.225, 1.263, -8.825], [3.856, 5.039, -8.023], [1.18, -0.002, -8.023], [3.855, 2.52, -8.022], [1.179, 2.52, -8.024], [2.518, 5.035, -7.215], [2.517, 2.517, -7.214], [5.036, 2.524, -7.038], [5.036, 0.007, -7.038], [2.516, 1.258, -6.285], [2.518, 3.776, -6.286], [5.036, 3.783, -6.182], [-0.002, 1.266, -6.181], [1.271, 1.262, -5.342], [3.761, 1.258, -5.342], [1.273, 3.781, -5.342], [3.764, 3.774, -5.343], [1.271, 0.003, -4.449], [3.764, 2.516, -4.449], [3.765, -0.002, -4.451], [1.271, 2.522, -4.45], [2.518, 2.518, -3.561], [2.518, 0.0, -3.561], [0.0, 2.518, -3.561], [0.0, 0.0, -3.561], [2.518, 3.777, -2.67], [2.518, 1.259, -2.67], [0.0, 3.777, -2.67], [0.0, 1.259, -2.67], [3.777, 1.259, -1.78], [3.777, 3.777, -1.78], [1.259, 1.259, -1.78], [1.259, 3.777, -1.78], [3.777, 2.518, -0.89], [3.777, 5.036, -0.89], [1.259, 2.518, -0.89], [1.259, 5.036, -0.89], [0.0, 0.0, 0.0], [0.0, 2.518, 0.0], [2.518, 0.0, 0.0], [2.518, 2.518, 0.0], [0.0, 1.259, 0.89], [0.0, 3.777, 0.89], [2.518, 1.259, 0.89], [2.518, 3.777, 0.89], [1.259, 3.777, 1.78], [1.259, 1.259, 1.78], [3.777, 3.777, 1.78], [3.777, 1.259, 1.78], [1.259, 0.0, 2.67], [1.259, 2.518, 2.67], [3.777, 0.0, 2.67], [3.777, 2.518, 2.67], [2.518, 2.518, 3.561], [2.518, 0.0, 3.561], [5.036, 2.518, 3.561], [5.036, 0.0, 3.561], [2.517, 1.246, 4.447], [2.518, 3.79, 4.448], [5.036, 1.246, 4.448], [5.038, 3.79, 4.447], [1.26, 3.79, 5.338], [1.26, 1.247, 5.337], [3.779, 3.791, 5.336], [3.776, 1.246, 5.335], [1.26, 2.518, 6.174], [3.777, 2.518, 6.172], [1.259, 0.002, 6.277], [3.776, 0.001, 6.278], [2.519, 2.514, 7.028], [0.0, 2.52, 7.027], [2.518, 5.034, 7.206], [5.036, 0.003, 7.205], [2.519, 1.336, 8.015], [-0.002, 3.7, 8.012], [-0.001, 1.341, 8.014], [2.518, 3.695, 8.012], [1.26, 1.707, 8.812], [3.777, 3.327, 8.812], [1.258, 3.326, 8.81], [3.776, 1.708, 8.814], [1.257, 1.256, 10.081], [3.777, 1.256, 10.085], [1.263, 3.78, 10.079], [3.771, 3.78, 10.082], [1.241, 1.268, 13.111], [1.241, 3.786, 13.111], [3.758, 1.267, 13.11], [3.758, 3.786, 13.111], [5.017, 0.009, 14.509], [2.5, 0.009, 14.509], [5.017, 2.526, 14.509], [2.5, 2.526, 14.509], [3.759, 1.268, 16.027], [1.241, 1.268, 16.026], [3.759, 3.786, 16.026], [1.241, 3.786, 16.026], [2.5, 0.009, 17.502], [2.5, 2.527, 17.502], [5.018, 0.009, 17.502], [5.018, 2.527, 17.502], [1.241, 3.786, 18.95], [1.241, 1.268, 18.95], [3.759, 3.786, 18.95], [3.759, 1.268, 18.95], [2.5, 0.009, 20.402], [2.5, 2.527, 20.402], [5.018, 0.009, 20.402], [5.018, 2.527, 20.402]]}}, {"contact_face": "(110)", "contact_strains_percent": [-0.1, -5.8], "area_angstrom2": 38.0, "formula": "C132Be28Cu28F12", "electron_barrier_eV": 2.16, "hole_barrier_eV": 3.14, "interface_energy_J_per_m2": -2.31, "k_mesh": [6, 4, 1], "largest_force_eV_per_angstrom": 0.238, "relaxation_settled": true, "thickest_mixed_layer_angstrom": 0.0, "contact_atoms": 56, "contact_atoms_over_3.6_angstrom_from_the_semiconductors": 56, "structure_from_the_learned_potential": {"lattice_angstrom": [[5.035, 0.0, 0.0], [0.0, 7.553, 0.0], [-2.477, -1.259, 38.897]], "species": ["Cu", "Cu", "Cu", "Cu", "Be", "Be", "Be", "Be", "Cu", "Cu", "Cu", "Cu", "Be", "Be", "Be", "Be", "F", "F", "F", "F", "F", "F", "C", "C", "C", "C", "C", "C", "C", "C", "C", "C", "C", "C", "C", "C", "C", "C", "C", "C", "C", "C", "C", "C", "C", "C", "C", "C", "C", "C", "C", "C", "C", "C", "C", "C", "C", "C", "C", "C", "C", "C", "C", "C", "C", "C", "C", "C", "C", "C", "C", "C", "C", "C", "C", "C", "C", "C", "C", "C", "C", "C", "C", "C", "C", "C", "C", "C", "C", "C", "C", "C", "C", "C", "C", "C", "C", "C", "C", "C", "C", "C", "C", "C", "C", "C", "C", "C", "C", "C", "C", "C", "C", "C", "C", "C", "C", "C", "C", "C", "C", "C", "C", "C", "C", "C", "C", "C", "C", "C", "C", "C", "C", "C", "C", "C", "C", "C", "C", "C", "C", "C", "C", "C", "C", "C", "C", "C", "C", "C", "C", "C", "C", "C", "F", "F", "F", "F", "F", "F", "Be", "Be", "Be", "Be", "Cu", "Cu", "Cu", "Cu", "Be", "Be", "Be", "Be", "Cu", "Cu", "Cu", "Cu", "Cu", "Be", "Cu", "Be", "Cu", "Be", "Cu", "Be", "Cu", "Be", "Cu", "Be", "Cu", "Be", "Cu", "Be", "Cu", "Be", "Cu", "Be", "Cu", "Be", "Cu", "Be"], "cartesian_positions_angstrom": [[1.211, 1.909, -15.171], [3.728, 1.909, -15.17], [1.211, 5.683, -15.17], [3.728, 5.683, -15.17], [4.987, 7.572, -15.154], [2.469, 7.572, -15.152], [2.469, 3.795, -15.151], [4.987, 3.796, -15.151], [1.211, 7.573, -13.278], [3.73, 7.573, -13.278], [1.212, 3.796, -13.273], [3.729, 3.796, -13.273], [4.986, 1.908, -13.215], [2.468, 1.908, -13.215], [4.986, 5.681, -13.215], [2.468, 5.682, -13.214], [1.253, 1.255, -10.089], [1.248, 3.781, -10.085], [3.799, 1.256, -10.094], [1.246, 6.294, -10.1], [3.803, 3.782, -10.091], [3.792, 6.292, -10.095], [1.715, 1.256, -8.812], [1.713, 3.778, -8.812], [3.337, 1.257, -8.819], [3.335, 3.777, -8.818], [3.33, 6.292, -8.817], [1.707, 6.294, -8.824], [3.699, 2.516, -8.019], [1.342, -0.005, -8.015], [3.701, -0.0, -8.014], [3.696, 5.037, -8.015], [1.344, 2.517, -8.017], [1.338, 5.038, -8.019], [5.041, -0.001, -7.202], [5.039, 2.518, -7.206], [5.036, 5.032, -7.204], [2.52, 0.001, -7.031], [2.523, 2.518, -7.034], [2.514, 5.037, -7.032], [-0.0, 3.775, -6.278], [5.038, 6.29, -6.284], [5.036, 1.26, -6.28], [2.522, 1.259, -6.18], [2.515, 6.297, -6.181], [2.516, 3.777, -6.177], [1.245, 6.294, -5.34], [3.791, 1.256, -5.342], [3.789, 3.777, -5.337], [1.246, 3.777, -5.338], [3.789, 6.293, -5.341], [1.249, 1.257, -5.34], [3.789, 2.513, -4.452], [3.789, -0.0, -4.45], [1.245, 5.038, -4.449], [3.79, 5.035, -4.447], [1.248, 2.518, -4.448], [1.246, 7.55, -4.448], [2.518, 0.0, -3.561], [2.518, 2.518, -3.561], [2.518, 5.036, -3.561], [0.0, 0.0, -3.561], [0.0, 2.518, -3.561], [0.0, 5.036, -3.561], [2.518, 1.259, -2.67], [2.518, 3.777, -2.67], [2.518, 6.294, -2.67], [0.0, 1.259, -2.67], [0.0, 3.777, -2.67], [5.036, 6.294, -2.67], [3.777, 6.294, -1.78], [3.777, 1.259, -1.78], [3.777, 3.777, -1.78], [1.259, 6.294, -1.78], [1.259, 1.259, -1.78], [1.259, 3.777, -1.78], [3.777, 7.553, -0.89], [3.777, 2.518, -0.89], [3.777, 5.036, -0.89], [1.259, 7.553, -0.89], [1.259, 2.518, -0.89], [1.259, 5.036, -0.89], [0.0, 5.036, 0.0], [0.0, 0.0, 0.0], [0.0, 2.518, 0.0], [2.518, 5.036, 0.0], [2.518, 0.0, 0.0], [2.518, 2.518, 0.0], [0.0, 6.294, 0.89], [0.0, 1.259, 0.89], [0.0, 3.777, 0.89], [2.518, 6.294, 0.89], [2.518, 1.259, 0.89], [2.518, 3.777, 0.89], [1.259, 3.777, 1.78], [1.259, 6.294, 1.78], [1.259, 1.259, 1.78], [3.777, 3.777, 1.78], [3.777, 6.294, 1.78], [3.777, 1.259, 1.78], [1.259, 5.036, 2.67], [1.259, 7.553, 2.67], [1.259, 2.518, 2.67], [3.777, 5.036, 2.67], [3.777, 7.553, 2.67], [3.777, 2.518, 2.67], [2.518, 2.518, 3.561], [2.518, 5.036, 3.561], [2.518, 0.0, 3.561], [5.036, 2.518, 3.561], [5.036, 5.036, 3.561], [5.036, 0.0, 3.561], [2.52, 1.26, 4.444], [2.518, 6.294, 4.444], [2.518, 3.777, 4.443], [-0.0, 1.258, 4.452], [0.001, 3.776, 4.453], [-0.0, 6.294, 4.453], [1.273, 1.258, 5.335], [3.763, 3.778, 5.337], [3.764, 1.258, 5.337], [1.273, 6.297, 5.336], [1.274, 3.777, 5.335], [3.763, 6.293, 5.334], [3.762, 2.518, 6.223], [1.275, 5.036, 6.224], [1.274, 0.0, 6.228], [3.762, 5.037, 6.225], [3.761, 7.553, 6.226], [1.273, 2.517, 6.22], [-0.002, 0.001, 7.065], [-0.002, 2.518, 7.06], [5.034, 5.035, 7.062], [2.521, 5.032, 7.162], [2.518, 2.519, 7.161], [2.52, 7.554, 7.168], [-0.002, 1.263, 7.92], [5.034, 6.294, 7.918], [5.035, 3.777, 7.917], [2.516, 6.288, 8.088], [2.516, 1.262, 8.092], [2.519, 3.775, 8.093], [3.856, 6.297, 8.902], [3.857, 1.253, 8.904], [1.175, 3.778, 8.902], [1.174, 6.297, 8.902], [1.176, 1.256, 8.904], [3.86, 3.778, 8.903], [0.807, 5.038, 9.701], [4.225, -0.004, 9.708], [4.225, 5.04, 9.702], [4.225, 2.516, 9.698], [0.811, 2.516, 9.703], [0.808, 7.553, 9.708], [1.27, 5.04, 10.976], [3.758, 5.041, 10.977], [3.766, 2.523, 10.973], [1.276, 7.555, 10.981], [3.762, -0.006, 10.982], [1.284, 2.517, 10.972], [5.025, 4.396, 14.071], [2.508, 4.395, 14.071], [5.025, 0.622, 14.072], [2.507, 0.623, 14.072], [3.769, 2.51, 14.125], [1.25, 2.51, 14.125], [3.768, 6.287, 14.134], [1.251, 6.287, 14.134], [2.509, 2.514, 15.998], [5.026, 2.514, 15.998], [5.026, 6.291, 16.004], [2.509, 6.291, 16.005], [1.25, 4.402, 16.024], [3.767, 4.401, 16.024], [3.767, 0.628, 16.024], [1.25, 0.628, 16.024], [1.25, 2.522, 17.934], [2.509, 4.41, 17.949], [1.25, 6.299, 17.937], [2.509, 0.633, 17.95], [3.768, 2.522, 17.934], [5.026, 4.41, 17.949], [3.768, 6.299, 17.937], [5.026, 0.633, 17.949], [1.251, 0.64, 19.876], [2.509, 2.528, 19.873], [1.251, 4.417, 19.876], [2.509, 6.304, 19.874], [3.768, 0.64, 19.876], [5.027, 2.528, 19.873], [3.768, 4.417, 19.876], [5.027, 6.304, 19.874], [1.251, 6.31, 21.813], [2.51, 0.644, 21.801], [1.251, 2.534, 21.813], [2.51, 4.421, 21.802], [3.769, 6.31, 21.813], [5.028, 0.644, 21.802], [3.769, 2.534, 21.813], [5.028, 4.421, 21.802]]}, "structure_relaxed_in_r2scan": {"lattice_angstrom": [[5.035, 0.0, 0.0], [0.0, 7.553, 0.0], [-2.468, -1.271, 39.223]], "species": ["Cu", "Cu", "Cu", "Cu", "Be", "Be", "Be", "Be", "Cu", "Cu", "Cu", "Cu", "Be", "Be", "Be", "Be", "F", "F", "F", "F", "F", "F", "C", "C", "C", "C", "C", "C", "C", "C", "C", "C", "C", "C", "C", "C", "C", "C", "C", "C", "C", "C", "C", "C", "C", "C", "C", "C", "C", "C", "C", "C", "C", "C", "C", "C", "C", "C", "C", "C", "C", "C", "C", "C", "C", "C", "C", "C", "C", "C", "C", "C", "C", "C", "C", "C", "C", "C", "C", "C", "C", "C", "C", "C", "C", "C", "C", "C", "C", "C", "C", "C", "C", "C", "C", "C", "C", "C", "C", "C", "C", "C", "C", "C", "C", "C", "C", "C", "C", "C", "C", "C", "C", "C", "C", "C", "C", "C", "C", "C", "C", "C", "C", "C", "C", "C", "C", "C", "C", "C", "C", "C", "C", "C", "C", "C", "C", "C", "C", "C", "C", "C", "C", "C", "C", "C", "C", "C", "C", "C", "C", "C", "C", "C", "F", "F", "F", "F", "F", "F", "Be", "Be", "Be", "Be", "Cu", "Cu", "Cu", "Cu", "Be", "Be", "Be", "Be", "Cu", "Cu", "Cu", "Cu", "Cu", "Be", "Cu", "Be", "Cu", "Be", "Cu", "Be", "Cu", "Be", "Cu", "Be", "Cu", "Be", "Cu", "Be", "Cu", "Be", "Cu", "Be", "Cu", "Be", "Cu", "Be"], "cartesian_positions_angstrom": [[1.2, 1.906, -15.432], [3.718, 1.906, -15.431], [1.2, 5.683, -15.431], [3.718, 5.683, -15.431], [4.976, 7.571, -15.281], [2.459, 7.571, -15.28], [2.459, 3.794, -15.283], [4.976, 3.794, -15.284], [1.2, 7.571, -13.418], [3.718, 7.571, -13.418], [1.2, 3.794, -13.422], [3.718, 3.794, -13.421], [4.977, 1.906, -13.481], [2.459, 1.906, -13.482], [4.977, 5.683, -13.481], [2.459, 5.683, -13.482], [1.253, 1.253, -10.09], [1.253, 3.773, -10.095], [3.787, 1.258, -10.1], [1.254, 6.295, -10.097], [3.785, 3.777, -10.094], [3.79, 6.295, -10.1], [1.709, 1.256, -8.824], [1.704, 3.776, -8.83], [3.33, 1.256, -8.834], [3.33, 3.777, -8.831], [3.332, 6.296, -8.831], [1.71, 6.294, -8.829], [3.696, 2.515, -8.024], [1.339, -0.002, -8.021], [3.699, 0.0, -8.023], [3.699, 5.034, -8.024], [1.336, 2.519, -8.022], [1.338, 5.036, -8.023], [5.036, 0.001, -7.212], [5.033, 2.518, -7.213], [5.036, 5.033, -7.213], [2.52, 0.0, -7.035], [2.516, 2.517, -7.034], [2.519, 5.034, -7.037], [0.003, 3.775, -6.282], [5.038, 6.294, -6.282], [5.034, 1.26, -6.282], [2.517, 1.26, -6.179], [2.52, 6.292, -6.179], [2.52, 3.776, -6.18], [1.248, 6.294, -5.346], [3.79, 1.259, -5.344], [3.792, 3.775, -5.342], [1.247, 3.776, -5.339], [3.794, 6.292, -5.344], [1.244, 1.259, -5.341], [3.789, 2.516, -4.453], [3.791, 0.001, -4.454], [1.246, 5.037, -4.452], [3.789, 5.034, -4.452], [1.246, 2.517, -4.452], [1.245, 7.55, -4.454], [2.518, 0.0, -3.561], [2.518, 2.518, -3.561], [2.518, 5.036, -3.561], [0.0, 0.0, -3.561], [0.0, 2.518, -3.561], [0.0, 5.036, -3.561], [2.518, 1.259, -2.67], [2.518, 3.777, -2.67], [2.518, 6.294, -2.67], [0.0, 1.259, -2.67], [0.0, 3.777, -2.67], [5.036, 6.294, -2.67], [3.777, 6.294, -1.78], [3.777, 1.259, -1.78], [3.777, 3.777, -1.78], [1.259, 6.294, -1.78], [1.259, 1.259, -1.78], [1.259, 3.777, -1.78], [3.777, 7.553, -0.89], [3.777, 2.518, -0.89], [3.777, 5.036, -0.89], [1.259, 7.553, -0.89], [1.259, 2.518, -0.89], [1.259, 5.036, -0.89], [0.0, 5.036, 0.0], [0.0, 0.0, 0.0], [0.0, 2.518, 0.0], [2.518, 5.036, 0.0], [2.518, 0.0, 0.0], [2.518, 2.518, 0.0], [0.0, 6.294, 0.89], [0.0, 1.259, 0.89], [0.0, 3.777, 0.89], [2.518, 6.294, 0.89], [2.518, 1.259, 0.89], [2.518, 3.777, 0.89], [1.259, 3.777, 1.78], [1.259, 6.294, 1.78], [1.259, 1.259, 1.78], [3.777, 3.777, 1.78], [3.777, 6.294, 1.78], [3.777, 1.259, 1.78], [1.259, 5.036, 2.67], [1.259, 7.553, 2.67], [1.259, 2.518, 2.67], [3.777, 5.036, 2.67], [3.777, 7.553, 2.67], [3.777, 2.518, 2.67], [2.518, 2.518, 3.561], [2.518, 5.036, 3.561], [2.518, 0.0, 3.561], [5.036, 2.518, 3.561], [5.036, 5.036, 3.561], [5.036, 0.0, 3.561], [2.517, 1.259, 4.445], [2.518, 6.294, 4.445], [2.517, 3.777, 4.445], [0.002, 1.259, 4.452], [-0.001, 3.776, 4.452], [-0.002, 6.295, 4.452], [1.272, 1.255, 5.338], [3.764, 3.774, 5.338], [3.765, 1.258, 5.336], [1.269, 6.294, 5.337], [1.27, 3.776, 5.337], [3.764, 6.295, 5.342], [3.766, 2.515, 6.227], [1.272, 5.036, 6.226], [1.272, -0.002, 6.23], [3.762, 5.033, 6.224], [3.762, 7.553, 6.226], [1.273, 2.516, 6.228], [-0.002, -0.003, 7.066], [0.003, 2.516, 7.068], [5.035, 5.035, 7.063], [2.516, 5.032, 7.17], [2.52, 2.518, 7.17], [2.517, 7.552, 7.172], [0.0, 1.255, 7.92], [5.034, 6.291, 7.917], [5.038, 3.777, 7.919], [2.517, 6.293, 8.094], [2.518, 1.26, 8.097], [2.521, 3.777, 8.098], [3.852, 6.291, 8.902], [3.853, 1.258, 8.905], [1.185, 3.776, 8.904], [1.182, 6.288, 8.902], [1.182, 1.259, 8.907], [3.857, 3.777, 8.907], [0.814, 5.031, 9.712], [4.221, -0.002, 9.706], [4.224, 5.036, 9.711], [4.227, 2.516, 9.707], [0.818, 2.52, 9.712], [0.812, 7.549, 9.704], [1.271, 5.026, 10.978], [3.776, 5.032, 10.98], [3.777, 2.52, 10.975], [1.267, 7.55, 10.969], [3.767, -0.004, 10.973], [1.274, 2.523, 10.978], [5.026, 4.408, 14.243], [2.509, 4.407, 14.242], [5.027, 0.631, 14.243], [2.509, 0.632, 14.242], [3.768, 2.519, 14.189], [1.25, 2.519, 14.188], [3.767, 6.296, 14.188], [1.25, 6.296, 14.188], [2.509, 2.52, 16.048], [5.027, 2.52, 16.047], [5.026, 6.296, 16.047], [2.509, 6.296, 16.048], [1.25, 4.408, 16.188], [3.768, 4.408, 16.188], [3.768, 0.632, 16.188], [1.25, 0.632, 16.188], [1.25, 2.52, 18.006], [2.509, 4.409, 18.106], [1.25, 6.297, 18.006], [2.509, 0.632, 18.106], [3.768, 2.52, 18.006], [5.027, 4.409, 18.105], [3.768, 6.297, 18.006], [5.027, 0.632, 18.105], [1.25, 0.634, 19.987], [2.509, 2.522, 19.989], [1.25, 4.411, 19.987], [2.509, 6.299, 19.99], [3.768, 0.634, 19.987], [5.027, 2.522, 19.989], [3.768, 4.411, 19.987], [5.027, 6.299, 19.99], [1.25, 6.3, 21.976], [2.509, 0.635, 21.869], [1.25, 2.523, 21.974], [2.509, 4.411, 21.869], [3.768, 6.3, 21.976], [5.027, 0.635, 21.87], [3.768, 2.523, 21.974], [5.027, 4.411, 21.87]]}}], "notes_on_the_results": {"notes": ["the search could add or remove atoms at the chemical potentials given, as if from a reservoir, and the interface energy includes what that gained; had the two crystals been their only source, with pure elements left over, the same cells would give −2.31 J/m², or less if those elements reacted in turn"]}, "run_times": ["structure search with the learned potential PET-MAD, 2 runs (128 to 200 atoms): 1,586 to 2,020 s each on 16 vCPUs (AMD EPYC).", "r²SCAN relaxation in our DFT code, 2 runs (128 to 200 atoms): 531 to 571 s each on 16 vCPUs (AMD EPYC).", "r²SCAN single point in our DFT code, 2 runs (128 to 200 atoms): 285 to 602 s each on 16 vCPUs (AMD EPYC)."]}